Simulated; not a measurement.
{"formula": "Na2CeCrSe4", "space_group": "P2/m", "property": "relaxed structure and formation energy", "method": {"name": "r²SCAN", "program": "dft", "known_error": "On magnetic metals in our tests, it missed measured formation enthalpies by 0.08 eV per atom and volumes by 2% on average. Its competing phases and elements may have used any of our builds. Put on one zero, their energies agreed within 0.13 meV per atom in nine of ten, but about one magnetic run in fifty ended in another state."}, "notes": ["A learned potential took the relaxation's first steps, and DFT finished it. No distortion of lower symmetry was looked for, except any that an order of spins or orbitals brings, so the crystal may be unstable against one.", "The hull is built from a list of measured and predicted phases of these elements, in the same method. Most of those were relaxed by a learned potential and then loosely by DFT, which in a few left the potential's cell as it was.", "In our tests the cohesive energies of 22 transition metals missed by 0.4 eV per atom on average, and a compound carries its elements' errors in proportion.", "A label such as Na1 counts that element's sites, in the structure's order.", "The formation energy is relative to bcc Na, fcc Ce, antiferromagnetic bcc Cr and trigonal Se.", "Our list of phases has no other structure of this formula, so none was compared.", "r²SCAN leaves the 4f electron of trivalent Ce at the Fermi level, which can make an insulator a metal. A partly filled 4f shell has several states in r²SCAN, and a calculation can end in one that is up to 0.1 eV per atom above the lowest.", "Without a U, r²SCAN can turn an insulating sulfide or selenide with moments into a metal, as r²SCAN did GaV₄S₈ in our tests, though most such metals had no gap in HSE06 either.", "r²SCAN can give a metal moments that are too large, or that the real one lacks, and can choose the wrong order.", "The moment on Ce is the spin alone, without the orbital moment, which opposes the spin and is usually larger."], "structure": {"cell": {"a": 6.955, "b": 4.062, "c": 7.304, "beta": 108.76}, "sites": [["Na", "1a", 0, 0, 0], ["Na", "1e", 0.5, 0.5, 0], ["Ce", "1f", 0, 0.5, 0.5], ["Cr", "1g", 0.5, 0, 0.5], ["Se", "2m", 0.2721, 0, 0.7291], ["Se", "2n", 0.2888, 0.5, 0.2867]], "relaxed_in": "r²SCAN", "before_relaxation": {"source": "a calculated one from the Alexandria database", "space_group": "P2/m", "cell": {"a": 6.86, "b": 4.076, "c": 7.375, "beta": 108.58}, "sites": [["Na", "1a", 0, 0, 0], ["Na", "1e", 0.5, 0.5, 0], ["Ce", "1f", 0, 0.5, 0.5], ["Cr", "1g", 0.5, 0, 0.5], ["Se", "2m", 0.2648, 0, 0.7286], ["Se", "2n", 0.2859, 0.5, 0.2883]]}}, "values": {"formation_energy_eV_per_atom": -1.453, "energy_above_hull_meV_per_atom": 88, "cohesive_energy_eV_per_atom": 3.92, "band_gap_eV": 0.0, "states_at_fermi_level_per_eV_per_atom": null, "unenhanced_sommerfeld_coefficient_mJ_per_K2_per_mol_of_atoms": null, "density_g_per_cm3": 4.71, "volume_Å3_per_atom": 24.42, "magnetic_order": "ferromagnetic", "kind_of_order_is_decided_in_this_method": true, "net_moment_μB_per_formula_unit": 4.0, "dimensions_of_bonding": 3, "is_polar": false, "nearest_neighbours_Å": {"Cr–Se": 2.65, "Ce–Se": 2.91, "Na–Se": 2.92}, "neighbours": {"Na1": "6 Se (4 at 3.14 and 2 at 3.15 Å) [NaSe₆ octahedron, angles 81 to 99°]", "Na2": "6 Se at 2.92 Å [NaSe₆ octahedron, angles 79 to 101°]", "Ce": "6 Se at 2.91 Å [CeSe₆ octahedron, angles 83 to 97°]", "Cr": "6 Se (2 at 2.65 and 4 at 2.69 Å) [CrSe₆ octahedron, angles 82 to 98°]", "Se1": "1 Cr at 2.65 Å, 2 Ce at 2.91 Å and 3 Na (2 at 2.92 and 1 at 3.15 Å)", "Se2": "2 Cr at 2.69 Å, 1 Ce at 2.91 Å and 3 Na (1 at 2.92 and 2 at 3.14 Å)"}, "lowest_mixture_of_other_formulas": [{"formula": "NaCeSe2", "space_group": "R-3m", "share_of_atoms": 0.5, "formation_energy_eV_per_atom": -1.978, "structure_is_from": "the Materials Project"}, {"formula": "NaCrSe2", "space_group": "R-3m", "share_of_atoms": 0.5, "formation_energy_eV_per_atom": -1.105, "structure_is_from": "the Materials Project"}], "energy_above_that_mixture_meV_per_atom": 88}, "notes_on_the_results": {"notes": ["Through its 6 Se, Na1 shares edges with 6 Na, 4 Ce and 2 Cr, and corners with 6 Cr. Through its 6 Se, Na2 shares edges with 6 Na, 2 Ce and 4 Cr, and corners with 6 Ce. Through its 6 Se, Ce shares edges with 6 Na, 2 Ce and 4 Cr, and corners with 6 Na. Through its 6 Se, Cr shares edges with 6 Na, 4 Ce and 2 Cr, and corners with 6 Na.", "The search for the ground state has two passes, and its times and messages cover both. That descent is used where it ends clearly lower. The competing phases had no such descent, so a magnetic one may have a lower state too, which would raise the crystal against it.", "The filling of the orbitals can lower the symmetry, and so split sites and k-points that would be equivalent. The space group, polarity and names of k-points here are those of the structure with any slight distortion averaged out.", "No value is given for the states at the Fermi level or the Sommerfeld coefficient, since the states vary too steeply with energy there for an average to describe them."]}, "run_times": {"relaxation_and_ground_state": ["The learned potential PET-OMat, first guess at the structure, which DFT may not use (8 atoms): 8 s on 4 vCPUs (Intel Xeon).", "r²SCAN single point, 20 runs (spin-polarised): from 69 s (8 atoms, 168 k-points, light settings) to 16 min (16 atoms, 216 k-points) on 4 vCPUs (Intel Xeon), summing to 87 min.", "r²SCAN single point, 15 runs (spin-polarised): from 25 s (8 atoms, 210 k-points, light settings) to 7.0 min (16 atoms, 100 k-points, light settings) on 16 vCPUs (Intel Xeon), summing to 34 min.", "r²SCAN relaxation, with its SCF unconverged (8 atoms, 200 k-points, spin-polarised, 1 step): 3.2 min on 16 vCPUs (Intel Xeon).", "r²SCAN relaxation (8 atoms, 200 k-points, spin-polarised, 6 steps): 9.1 min on 16 vCPUs (Intel Xeon).", "r²SCAN relaxation (8 atoms, 200 k-points, spin-polarised, 6 steps): 9.2 min on 4 vCPUs (Intel Xeon).", "r²SCAN single point, 2 runs (16 atoms, spin-polarised, light settings): 26 s (105 k-points) and 28 s (96 k-points) on 16 vCPUs (Intel Xeon).", "r²SCAN search for the lowest filling of the orbitals, 18 runs (spin-polarised): from 38 s (8 atoms, 168 k-points, light settings) to 11 min (16 atoms, 216 k-points) on 4 vCPUs (Intel Xeon), summing to 60 min.", "r²SCAN relaxation (8 atoms, 200 k-points, spin-polarised, 6 steps): 3.5 min on 4 vCPUs (Intel Xeon).", "r²SCAN single point, 2 runs (16 atoms, spin-polarised, light settings): 89 s (96 k-points) and 2.9 min (105 k-points) on 4 vCPUs (Intel Xeon).", "r²SCAN single point with band energies, 2 runs (8 atoms, 432 k-points, spin-polarised): 6.0 min (bands at 5 k-points) and 7.5 min (bands at 324 k-points) on 4 vCPUs (Intel Xeon).", "r²SCAN search for the lowest filling of the orbitals with band energies, 2 runs (8 atoms, 432 k-points, spin-polarised): 14 min (bands at 5 k-points) and 20 min (bands at 324 k-points) on 4 vCPUs (Intel Xeon).", "Together these used 27 vCPU-hours."]}}